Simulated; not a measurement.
{"formula": "K4La3UTe8", "space_group": "R-3m", "property": "magnetic ground state among collinear orders", "method": {"name": "r²SCAN+rVV10", "program": "dft", "known_error": "On compounds of Ce, Yb and the actinides in our tests, it told rightly whether a magnet has a net moment or is an antiferromagnet in 29 of 41, and gave moments to 30 of 43 that have no magnetic order. Its competing phases and elements may have used any of our builds. Put on one zero, their energies agreed within 0.13 meV per atom in nine of ten, but about one magnetic run in fifty ended in another state."}, "notes": ["The moments are spins alone, and a site's is that within a sphere whose radius is about 0.4 of its atom's shortest bond.", "The values with spin–orbit coupling rest on a further run, with no atom moved and the spins started along c. All the others leave it out. A small change in an actinide's spin doesn't show that the coupling matters little.", "A partly filled 5f shell has several states in r²SCAN, and a calculation can end in one that is up to 0.1 eV per atom above the lowest, with another gap and another ranking of the magnetic orders.", "The moments on uranium are the spins alone, without the orbital moment, which opposes the spin and is usually as large or larger. The real moments on uranium, and their order, may be quite different, or they may vanish.", "The ground state's two gaps alone don't show whether spin–orbit coupling has inverted the bands.", "With moments on an open 5f shell, the gap in r²SCAN+rVV10 was typically one to two thirds of HSE06's in our tests, both without spin–orbit coupling, which may narrow them.", "With spin–orbit coupling a gap in r²SCAN+rVV10 is usually too narrow, unless the bands are inverted, so it needn't be nearer the real one than the gap without."], "caution": "Some of these results are doubtful; see the notes after them.", "values": {"magnetic_order": "ferromagnetic", "kind_of_order_is_decided_in_this_method": false, "net_moment_μB_per_formula_unit": 3.0, "magnetisation_T": 0.057, "site_moments_μB": {"U": 2.83}, "with_spin_orbit": {"sizes_of_spin_moments_μB": {"U": 2.65}, "net_spin_moment_μB_per_formula_unit": 2.89}, "without_it_on_the_same_k_points": {"sizes_of_spin_moments_μB": {"U": 2.83}, "net_spin_moment_μB_per_formula_unit": 3.0}, "list_of_orders": [{"order": "spins opposed in none of the U–U pairs at 9.33 Å and all at 9.71 Å", "energy_meV_per_magnetic_atom": -18.8}, {"order": "spins opposed in 2/3 of the U–U pairs at 9.33 Å and 2/3 at 9.71 Å", "energy_meV_per_magnetic_atom": -18.5}, {"order": "parallel spins", "energy_meV_per_magnetic_atom": 0}, {"order": "spins opposed in 2/3 of the U–U pairs at 9.33 Å and 1/3 at 9.71 Å", "energy_meV_per_magnetic_atom": 0.7}]}, "structure": {"cell": {"a": 9.33, "c": 24.243}, "sites": [["K", "3a", 0, 0, 0], ["K", "9e", 0.5, 0, 0], ["La", "9d", 0.5, 0, 0.5], ["U", "3b", 0, 0, 0.5], ["Te", "6c", 0, 0, 0.2405], ["Te", "18h", 0.1649, 0.8351, 0.5732]], "relaxed_in": "r²SCAN+rVV10", "starting_structure": "a calculated one from the Alexandria database"}, "ground_state": {"method": "r²SCAN+rVV10", "program": "dft", "energy_above_hull_meV_per_atom": 0}, "notes_on_the_results": {"notes": ["By their coarse meshes of k-points, the list's energies can be several meV off.", "The magnetic order is undecided, since the lowest states are too close to rank with confidence. One of them has opposed spins and no net moment, and the values are for another.", "This is the lowest state found from five collinear starts. The list's distances and energies, per U, are from rougher runs with fewer k-points, on the structure relaxed from parallel spins. With the full k-points, and relaxed only where that promised a gain, the best other state lies 0.1 meV per U higher. The gap depends on the order: in r²SCAN+rVV10 and on the same k-points, another state, with opposed spins and no net moment, has a gap that is 0.05 eV wider. The list leaves out the state without moments, which lies at +2192.", "The rougher runs and the final ones disagree by far more than their k-points explain, so they probably reached different fillings of the orbitals. So the differences from parallel spins in the list aren't couplings of the spins, and the order is in doubt."]}}